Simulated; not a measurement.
{"series": "Core levels of compounds of Fe, as free molecules", "what_changes": "the ligands", "about": "These values are gathered from the members' own records, and the series may have further members that aren't given here. A pair of members is compared in the methods that have both. The methods disagree on it if two put it in opposite orders, each by more than any stated margin, and it's otherwise too close to tell if one is within that margin. Signs are counted likewise. A percentage is null where the mean size is within the margin. Agreement between methods doesn't show that they're right.", "quantities": [{"quantity": "Fe 2p3/2 binding energy from the vacuum level, in eV", "methods_and_checks": ["Plane-wave PAW DFT in VASP 6.6.1, as the difference of total energies with and without a core hole, corrected on a surface for the hole's periodic images. Each functional takes the same structure, which r²SCAN+rVV10 in our DFT code relaxed, mostly from a learned potential's proposal. Each element's binding energies are tied to one measured line, so the functionals' agreement on their size shows little, and it's their changes between members that test them. The runs have a frozen core, and on our test molecules r²SCAN's 2p shifts of Al, Si, P and S were on average 6 to 7% larger than all-electron PySCF's, by up to 0.6 eV, and some metals' were off by as large a share or more. A small shift whose initial- and final-state parts nearly cancel can be off by a larger one. A member with unlike atoms of an element gives the sort that its note names. Unless the quantity names an element, that atom can be of another element from one member to the next, as the one that binds comes first. Outside metals each face has its own zero, its vacuum level, so a change of binding energy between faces includes that of their potentials, and spectra wouldn't show it as it stands. Members can differ in their site and coverage, and their own records have the known errors."], "members": [{"member": "Fe(CO)5", "note": "2p3/2 of Fe bonded to 5 C", "r²SCAN": 716.21, "HSE06": 716.21, "RPBE": 715.94, "PBEsol": 716.07}, {"member": "FeCp2", "note": "2p3/2 of Fe bonded to 10 C", "r²SCAN": 713.31, "HSE06": 713.65, "RPBE": 713.16, "PBEsol": 713.26}], "agreement": {"margin": 0.1, "all methods": {"on_each_member's_sign": {"agree": 2, "disagree": 0}, "on_each_pair's_order": {"agree": 1, "disagree": 0}}, "HSE06 against r²SCAN": {"on_each_member's_sign": {"agree": 2, "disagree": 0}, "on_each_pair's_order": {"agree": 1, "disagree": 0}, "mean_difference": 0.17, "mean_absolute_difference_as_percent_of_the_mean_size": 0.0, "mean_absolute_difference_in_changes_between_members_as_percent_of_their_mean_size": 11.7}, "RPBE against r²SCAN": {"on_each_member's_sign": {"agree": 2, "disagree": 0}, "on_each_pair's_order": {"agree": 1, "disagree": 0}, "mean_difference": -0.21, "mean_absolute_difference_as_percent_of_the_mean_size": 0.0, "mean_absolute_difference_in_changes_between_members_as_percent_of_their_mean_size": 4.1}, "PBEsol against r²SCAN": {"on_each_member's_sign": {"agree": 2, "disagree": 0}, "on_each_pair's_order": {"agree": 1, "disagree": 0}, "mean_difference": -0.095, "mean_absolute_difference_as_percent_of_the_mean_size": 0.0, "mean_absolute_difference_in_changes_between_members_as_percent_of_their_mean_size": 3.1}}}, {"quantity": "C 1s binding energy from the vacuum level, in eV", "methods_and_checks": ["Plane-wave PAW DFT in VASP 6.6.1, as the difference of total energies with and without a core hole, corrected on a surface for the hole's periodic images. Each functional takes the same structure, which r²SCAN+rVV10 in our DFT code relaxed, mostly from a learned potential's proposal. Each element's binding energies are tied to one measured line, so the functionals' agreement on their size shows little, and it's their changes between members that test them. The runs have a frozen core, and on our test molecules r²SCAN's 2p shifts of Al, Si, P and S were on average 6 to 7% larger than all-electron PySCF's, by up to 0.6 eV, and some metals' were off by as large a share or more. A small shift whose initial- and final-state parts nearly cancel can be off by a larger one. A member with unlike atoms of an element gives the sort that its note names. Unless the quantity names an element, that atom can be of another element from one member to the next, as the one that binds comes first. Outside metals each face has its own zero, its vacuum level, so a change of binding energy between faces includes that of their potentials, and spectra wouldn't show it as it stands. Members can differ in their site and coverage, and their own records have the known errors."], "members": [{"member": "Fe(CO)5", "note": "1s of C bonded to O and Fe; the mean of 3 at 293.77 and 2 at 294.26 in r²SCAN", "r²SCAN": 293.97, "HSE06": 294.28, "RPBE": 293.63, "PBEsol": 293.97}, {"member": "FeCp2", "note": "1s of C bonded to H, 2 C and Fe", "r²SCAN": 290.05, "HSE06": 290.12, "RPBE": 289.99, "PBEsol": 290.19}], "agreement": {"margin": 0.1, "all methods": {"on_each_member's_sign": {"agree": 2, "disagree": 0}, "on_each_pair's_order": {"agree": 1, "disagree": 0}}, "HSE06 against r²SCAN": {"on_each_member's_sign": {"agree": 2, "disagree": 0}, "on_each_pair's_order": {"agree": 1, "disagree": 0}, "mean_difference": 0.19, "mean_absolute_difference_as_percent_of_the_mean_size": 0.1, "mean_absolute_difference_in_changes_between_members_as_percent_of_their_mean_size": 6.1}, "RPBE against r²SCAN": {"on_each_member's_sign": {"agree": 2, "disagree": 0}, "on_each_pair's_order": {"agree": 1, "disagree": 0}, "mean_difference": -0.2, "mean_absolute_difference_as_percent_of_the_mean_size": 0.1, "mean_absolute_difference_in_changes_between_members_as_percent_of_their_mean_size": 7.1}, "PBEsol against r²SCAN": {"on_each_member's_sign": {"agree": 2, "disagree": 0}, "on_each_pair's_order": {"agree": 1, "disagree": 0}, "mean_difference": 0.07, "mean_absolute_difference_as_percent_of_the_mean_size": 0.0, "mean_absolute_difference_in_changes_between_members_as_percent_of_their_mean_size": 3.6}}}]}